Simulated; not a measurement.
{"formula": "Cs2NpO2(SO4)2", "space_group": "P2_1/c", "property": "relaxed structure and formation energy", "method": {"name": "r²SCAN", "program": "dft", "known_error": "On compounds of Pa to Cm in our tests, with or without rVV10, it missed over 50 measured formation enthalpies by 0.07 to 0.08 eV per atom and 147 volumes by 2.2% on average."}, "notes": ["A learned potential took the relaxation's first steps, and DFT finished it. No distortion of lower symmetry was looked for, except any that an order of spins or orbitals brings, so the crystal may be unstable against one.", "The values with spin–orbit coupling rest on a further run, with no atom moved and the spins started along c. All the others leave it out. With Pa to Cm we haven't tested the coupling's effect on the formation energy against measurement, and it can differ much between functionals and between programs.", "The hull is built from a list of measured and predicted phases of these elements, in the same method. Most of those were relaxed by a learned potential and then loosely by DFT, which in a few left the potential's cell as it was.", "In our tests the cohesive energies of Th to Cm missed by up to 1 eV per atom.", "A label such as Cs1 counts that element's sites, in the structure's order.", "Our list of phases has no other structure of this formula, so none was compared.", "A partly filled 5f shell has several states in r²SCAN, and a calculation can end in one that is up to 0.1 eV per atom above the lowest, with another gap and another ranking of the magnetic orders.", "The moments on neptunium are the spins alone, without the orbital moment, which opposes the spin and is usually as large or larger. The real moments on neptunium, and their order, may be quite different, or they may vanish.", "Neptunium has no stable isotope, so this crystal is radioactive.", "With spin–orbit coupling a gap in r²SCAN is usually too narrow, so it needn't be nearer the real one than the gap without.", "r²SCAN can choose the wrong magnetic order, or give one to a crystal that really has none."], "caution": "Some of these results are doubtful; see the notes after them.", "structure": {"cell": {"a": 10.812, "b": 9.035, "c": 13.049, "beta": 121.09}, "sites": [["Cs", "4e", 0.2117, 0.0993, 0.4305], ["Cs", "4e", 0.2707, 0.5761, 0.301], ["Np", "4e", 0.281, 0.0087, 0.1404], ["S", "4e", 0.0236, 0.7449, 0.4386], ["S", "4e", 0.485, 0.6867, 0.1401], ["O", "4e", 0.0201, 0.2021, 0.6807], ["O", "4e", 0.0938, 0.6436, 0.0316], ["O", "4e", 0.1058, 0.1876, 0.0581], ["O", "4e", 0.123, 0.6134, 0.4665], ["O", "4e", 0.2021, 0.5679, 0.7174], ["O", "4e", 0.3591, 0.0844, 0.0614], ["O", "4e", 0.3586, 0.2241, 0.2822], ["O", "4e", 0.4004, 0.7131, 0.6726], ["O", "4e", 0.4347, 0.6967, 0.0138], ["O", "4e", 0.4725, 0.5338, 0.1772]], "relaxed_in": "r²SCAN", "before_relaxation": {"source": "a calculated one from the Materials Project", "space_group": "P2_1/c", "cell": {"a": 11.046, "b": 9.158, "c": 13.228, "beta": 121.35}, "sites": [["Cs", "4e", 0.2117, 0.0999, 0.4325], ["Cs", "4e", 0.2696, 0.5767, 0.3013], ["Np", "4e", 0.2825, 0.0084, 0.1425], ["S", "4e", 0.0228, 0.7411, 0.438], ["S", "4e", 0.4855, 0.6899, 0.14], ["O", "4e", 0.0172, 0.2094, 0.6808], ["O", "4e", 0.088, 0.6458, 0.0289], ["O", "4e", 0.1069, 0.1832, 0.0622], ["O", "4e", 0.1238, 0.6116, 0.4705], ["O", "4e", 0.2079, 0.5695, 0.7228], ["O", "4e", 0.3569, 0.0856, 0.061], ["O", "4e", 0.3596, 0.2257, 0.2824], ["O", "4e", 0.4024, 0.7098, 0.6723], ["O", "4e", 0.435, 0.7002, 0.0144], ["O", "4e", 0.4724, 0.5378, 0.1766]]}}, "values": {"formation_energy_eV_per_atom": -2.196, "energy_above_hull_meV_per_atom": 0, "cohesive_energy_eV_per_atom": 4.87, "band_gap_eV": 1.29, "gap_is_direct": true, "least_direct_gap_eV": 1.29, "density_g_per_cm3": 4.42, "volume_Å3_per_atom": 18.19, "magnetic_order": "ferromagnetic", "kind_of_order_is_decided_in_this_method": false, "net_moment_μB_per_formula_unit": 1.0, "formation_energy_with_spin_orbit_eV_per_atom": -2.202, "band_gap_with_spin_orbit_eV": 0.91, "dimensions_of_bonding": 3, "is_polar": false, "nearest_neighbours_Å": {"S–O": 1.45, "Np–O": 1.76, "Cs–O": 3.07}, "neighbours": {"Cs1": "11 O at 3.12 to 3.61 Å [3 more O at 4.31 to 4.43 Å]", "Cs2": "11 O at 3.07 to 3.84 Å [1 more O at 4.28 Å]", "Np": "7 O (2 at 1.76 to 1.77 and 5 at 2.29 to 2.51 Å, the nearest two 179° apart)", "S1 and S2": "4 O at 1.45 to 1.52 Å", "O1": "1 S at 1.46 Å and 4 Cs at 3.34 to 3.84 Å", "O2": "1 S at 1.45 Å and 3 Cs (1 at 3.07, 1 at 3.15 and 1 at 3.61 Å)", "O3, O4 and O8": "1 S at 1.50 to 1.52 Å, 1 Np at 2.29 to 2.30 Å and 1 Cs at 3.12 to 3.30 Å", "O5": "1 Np at 1.76 Å and 2 Cs at 3.12 and 3.35 Å", "O6": "1 Np at 1.77 Å and 3 Cs (1 at 3.29, 1 at 3.35 and 1 at 3.44 Å)", "O7 and O10": "1 S at 1.49 Å, 1 Np at 2.50 to 2.51 Å and 2 Cs at 3.22 to 3.36 Å", "O9": "1 S at 1.45 Å and 3 Cs (1 at 3.16, 1 at 3.38 and 1 at 3.61 Å)"}, "shortest_distances_of_other_pairs_Å": {"Cs–S": 3.81}, "lowest_mixture_of_other_formulas": [{"formula": "NpO2(SO4)", "space_group": "P2_1/c", "share_of_atoms": 0.533, "formation_energy_eV_per_atom": -2.226, "structure_is_by_analogy": true}, {"formula": "Cs2SO4", "space_group": "Pnma", "share_of_atoms": 0.467, "formation_energy_eV_per_atom": -2.043, "structure_is_from": "the Materials Project"}], "energy_above_that_mixture_meV_per_atom": -55}, "notes_on_the_results": {"notes": ["The lowest orders that were compared lie within 1 meV per magnetic atom of each other, so in this method the crystal would order only below about 10 K, if at all, unless other pairs of spins couple more strongly.", "Through its 7 O, Np shares an edge with 1 S, and corners with 3 S. Through its 4 O, S1 shares corners with 2 Np. Through its 4 O, S2 shares an edge with 1 Np, and a corner with 1 Np. That count leaves out Cs.", "The formation energy is relative to bcc Cs, α-Np, orthorhombic S₈ and O₂ molecules.", "The relaxed crystal is itself among the listed phases, one from the Materials Project, and the Materials Project or the COD lists a sample in its space group.", "The magnetic order is undecided, since the lowest states are too close to rank with confidence.", "The band gap is direct, at Γ. Both edges of the gap belong to the majority spin. r²SCAN puts the filled 5f levels of neptunium too high and the empty ones too low, so the real gap may be much wider than r²SCAN's, as it was by 1.5 to 2 eV in our tests of three dioxides.", "Its band edges weren't searched for again with spin–orbit coupling, so its gap with that may be too wide."]}, "run_times": {"relaxation_and_ground_state": ["The learned potential PET-OMat, first guess at the structure, which DFT may not use (60 atoms): 19 s on 4 vCPUs (AMD EPYC).", "r²SCAN single point, 26 runs: from 33 s (60 atoms, 12 k-points, light settings) to 8.9 min (60 atoms, 12 k-points, spin-polarised, light settings) on 16 vCPUs (AMD EPYC), summing to 1.7 h.", "r²SCAN single point, 8 runs (120 atoms, 9 k-points, spin-polarised, light settings): 6.3 to 12 min each on 32 vCPUs (AMD EPYC), summing to 66 min.", "r²SCAN relaxation (60 atoms, 12 k-points, spin-polarised, 9 steps): 9.3 min on 16 vCPUs (AMD EPYC).", "r²SCAN single point with band energies, 3 runs (60 atoms, spin-polarised): from 2.2 min (8 k-points, bands at 16 k-points) to 6.0 min (36 k-points, bands at 50 k-points) on 16 vCPUs (AMD EPYC), summing to 12 min.", "r²SCAN+SOC single point with band energies (60 atoms, 8 k-points, bands at 16 k-points): 31 min on 16 vCPUs (AMD EPYC).", "Together these used 76 vCPU-hours."]}}